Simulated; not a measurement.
{"formula": "Ba2SrPd4Bi3", "space_group": "P-4m2", "property": "Bader charges", "method": {"name": "r²SCAN+rVV10, with Bader's analysis of the density", "program": "our DFT code", "known_error": "In our tests on over 100 crystals, our DFT code's and VASP's mean charges of an element differed by 0.01 e in the median, and by about 0.3 e at most, in perchlorates, where our DFT code's match a calculation with all the electrons."}, "notes": ["Sites are numbered by element in the order of the structure's list, and are given only where an element's atoms differ by 0.05 e or more.", "A Bader charge is not an oxidation state: in a salt it's usually smaller, and in an alloy it also counts how the atoms share the space.", "Our own script averages the atoms' charges, and gives any maximum of the density on a bond between two like atoms of a non-metal or metalloid to those atoms.", "Electrons between the atoms, as in an electride, count as an atom's unless the density has a maximum there.", "The values leave out spin–orbit coupling."], "values": {"mean_charges_e": {"Ba": 1.26, "Sr": 1.28, "Pd": -0.74, "Bi": -0.29}, "charges_of_unlike_sites_e": {"Pd1": -0.56, "Pd2": -0.57, "Pd3": -0.91, "Bi1": -0.64, "Bi2": -0.11}, "mean_basin_volumes_Å3": {"Ba": 28.1, "Sr": 19.1, "Pd": 25.4, "Bi": 30.7}}, "structure": {"cell": {"a": 4.864, "c": 11.368}, "sites": [["Ba", "2g", 0, 0.5, 0.2748], ["Sr", "1a", 0, 0, 0], ["Pd", "1c", 0.5, 0.5, 0.5], ["Pd", "1d", 0, 0, 0.5], ["Pd", "2g", 0, 0.5, 0.8574], ["Bi", "1b", 0.5, 0.5, 0], ["Bi", "2g", 0, 0.5, 0.6188]], "relaxed_in": "r²SCAN+rVV10", "starting_structure": "a calculated one from the Alexandria database"}, "ground_state": {"method": "r²SCAN+rVV10", "program": "our DFT code", "energy_above_hull_meV_per_atom": 40, "magnetic_order": "none"}, "run_times": {"this_property": ["Our DFT code, r²SCAN+rVV10 single point with Bader charges (10 atoms, 294 k-points): 40 s on 4 vCPUs (AMD EPYC)."]}}